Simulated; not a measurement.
{"formula": "P11I3", "space_group": "Cm", "property": "electric field gradients and quadrupole couplings", "method": {"name": "r²SCAN+rVV10", "program": "dft", "known_error": "In our tests on 74 crystals, 83 quadrupole couplings of various elements lay typically 10% from the measured ones, and within 25% four times in five, though small ones can be far off."}, "notes": ["The gradients are for atoms at rest. Vzz is the tensor's principal value of largest size. A coupling is the size of eQVzz/h, for the isotope's tabulated quadrupole moment Q (Stone, IAEA, INDC(NDS)-0833, 2021). A site's number counts its element's sites in the structure's order.", "Spin–orbit coupling is left out, which can move the gradients at and beside I. In our tests it moved some heavy elements' by next to nothing, and Bi's in Bi₂Se₃ by over half."], "caution": "Some of these results are doubtful; see the notes after them.", "structure": {"cell": {"a": 13.179, "b": 7.301, "c": 8.317, "beta": 113.91}, "sites": [["P", "2a", 0, 0, 0], ["P", "2a", 0.228, 0, 0.4739], ["P", "2a", 0.5283, 0, 0.4798], ["P", "4b", -0.0027, 0.2528, 0.318], ["P", "4b", 0.0798, 0.2617, 0.1281], ["P", "4b", 0.2531, 0.2379, 0.3295], ["P", "4b", 0.3288, 0.1572, 0.146], ["I", "2a", 0.0535, 0, 0.7477], ["I", "2a", 0.3897, 0, 0.7601], ["I", "2a", 0.7188, 0, 0.7067]], "relaxed_in": "r²SCAN+rVV10", "starting_structure": "a calculated one from the Open Quantum Materials Database"}, "values": {"sites": {"P1": {"Vzz_1e21_V_per_m2": -10.0, "asymmetry": 0.85}, "P2": {"Vzz_1e21_V_per_m2": -10.3, "asymmetry": 0.64}, "P3": {"Vzz_1e21_V_per_m2": -11.0, "asymmetry": 0.41}, "P4": {"Vzz_1e21_V_per_m2": -8.21, "asymmetry": 0.15}, "P5": {"Vzz_1e21_V_per_m2": -8.4, "asymmetry": 0.17}, "P6": {"Vzz_1e21_V_per_m2": -9.47, "asymmetry": 0.18}, "P7": {"Vzz_1e21_V_per_m2": -9.62, "asymmetry": 0.35}, "I1": {"Vzz_1e21_V_per_m2": 102, "asymmetry": 0.01, "Vzz_axis": "towards a neighbouring P", "isotope": "127I", "quadrupole_coupling_size_MHz": 1695, "highest_NQR_line_MHz": 508}, "I2": {"Vzz_1e21_V_per_m2": 98.6, "asymmetry": 0.06, "Vzz_axis": "towards a neighbouring P", "isotope": "127I", "quadrupole_coupling_size_MHz": 1640, "highest_NQR_line_MHz": 492}, "I3": {"Vzz_1e21_V_per_m2": 99.6, "asymmetry": 0.05, "Vzz_axis": "towards a neighbouring P", "isotope": "127I", "quadrupole_coupling_size_MHz": 1656, "highest_NQR_line_MHz": 497}}}, "ground_state": {"method": "r²SCAN+rVV10", "program": "dft", "energy_above_hull_meV_per_atom": 62, "magnetic_order": "none"}, "notes_on_the_results": {"notes": ["By Löwdin's projections, I1's p orbital along the axis of Vzz holds 1.20 electrons, and the two across it 1.93 each on average; I2's p orbital along the axis of Vzz holds 1.20 electrons, and the two across it 1.91 each on average; I3's p orbital along the axis of Vzz holds 1.20 electrons, and the two across it 1.92 each on average. These counts move charge from anions to cations, so they compare only between sites with like neighbours, and to about 0.03 electron. In our tests such counts followed large changes of a gradient, but not always those of about 10%.", "Where the asymmetry is near 1, Vzz's sign and axis say little.", "The remaining notes are on the crystal's structure and ground state.", "At its size, the gap in r²SCAN+rVV10 is typically 20 to 40% too narrow, by our tests, and can be under half the real one."]}, "run_times": {"this_property": ["r²SCAN+rVV10 single point with electric field gradients (14 atoms, 100 k-points): 19 s on 16 vCPUs (Intel Xeon).", "r²SCAN+rVV10 single point (14 atoms, 100 k-points): 10 s on 16 vCPUs (AMD EPYC).", "Together these used 7.7 vCPU-minutes."]}}